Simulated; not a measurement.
{"formula": "Ca4MgNi3Si8O24", "space_group": "C2", "property": "electric field gradients and quadrupole couplings", "method": {"name": "r²SCAN+U (U = 2.4 eV on Ni)", "program": "our DFT code", "known_error": "In our tests on 74 crystals, none a known magnet or with a U, 83 quadrupole couplings lay typically 10% from the measured ones, but small ones can be far off, and in four salts with nearly degenerate d orbitals Fe's Mössbauer splittings were mostly 1.6 to 3 times too large."}, "notes": ["The gradients are for atoms at rest. Vzz is the tensor's principal value of largest size. A coupling is the size of eQVzz/h, for the isotope's tabulated quadrupole moment Q (Stone, IAEA, INDC(NDS)-0833, 2021). A site's number counts its element's sites in the structure's order.", "The gradients are those of the magnetic state, whose order, uneven filling of the orbitals or slight distortion can give a site a gradient or an asymmetry that the structure's symmetry forbids. Where it makes a site's atoms differ, the largest is given. An NQR line leaves out the hyperfine field of that order, which would split it.", "The remaining notes are on the crystal's structure and ground state.", "In our tests on oxides of divalent Mn or Ni, the gap in r²SCAN with a U was mostly too narrow, by up to 1.8 eV.", "r²SCAN+U can choose the wrong magnetic order, or give one to a crystal that really has none."], "caution": "Some of these results are doubtful; see the notes after them.", "structure": {"cell": {"a": 9.764, "b": 8.893, "c": 10.487, "beta": 105.93}, "sites": [["Ca", "2a", 0, 0.0013, 0], ["Ca", "2b", 0, 0.0004, 0.5], ["Ca", "4c", 0.001, 0.4039, 0.7484], ["Mg", "2a", 0, 0.6121, 0], ["Ni", "2b", 0, 0.6123, 0.5], ["Ni", "4c", 0.0001, 0.7937, 0.7501], ["Si", "4c", 0.2133, 0.1093, 0.7604], ["Si", "4c", 0.2129, 0.11, 0.2606], ["Si", "4c", 0.2131, 0.2958, 0.5109], ["Si", "4c", 0.2128, 0.2965, 0.0103], ["O", "4c", 0.1161, 0.616, 0.6965], ["O", "4c", 0.1159, 0.7897, 0.4464], ["O", "4c", 0.1163, 0.7901, 0.9469], ["O", "4c", 0.1159, 0.6149, 0.1962], ["O", "4c", 0.138, 0.4536, 0.9648], ["O", "4c", 0.1397, 0.4539, 0.4654], ["O", "4c", 0.1397, 0.9518, 0.215], ["O", "4c", 0.1394, 0.9516, 0.7145], ["O", "4c", 0.1487, 0.1846, 0.3779], ["O", "4c", 0.1489, 0.1843, 0.8776], ["O", "4c", 0.1489, 0.2211, 0.1277], ["O", "4c", 0.1487, 0.2211, 0.6279]], "relaxed_in": "r²SCAN+U (U = 2.4 eV on Ni)", "starting_structure": "a calculated one from the Materials Project"}, "values": {"sites": {"Ca1": {"Vzz_1e21_V_per_m2": 4.05, "asymmetry": 0.69, "isotope": "43Ca", "quadrupole_coupling_size_MHz": 3.99, "highest_NQR_line_MHz": 0.812}, "Ca2": {"Vzz_1e21_V_per_m2": 4.13, "asymmetry": 0.74, "isotope": "43Ca", "quadrupole_coupling_size_MHz": 4.08, "highest_NQR_line_MHz": 0.822}, "Ca3": {"Vzz_1e21_V_per_m2": 4.12, "asymmetry": 0.71, "isotope": "43Ca", "quadrupole_coupling_size_MHz": 4.06, "highest_NQR_line_MHz": 0.824}, "Mg": {"Vzz_1e21_V_per_m2": 0.34, "asymmetry": 0.9, "Vzz_axis": "at 47° to its shortest bond (to O)", "isotope": "25Mg", "quadrupole_coupling_size_MHz": 1.63, "highest_NQR_line_MHz": 0.438}, "Ni1": {"Vzz_1e21_V_per_m2": -0.83, "asymmetry": 0.12, "isotope": "61Ni", "quadrupole_coupling_size_MHz": 3.27, "highest_NQR_line_MHz": 1.64}, "Ni2": {"Vzz_1e21_V_per_m2": -0.84, "asymmetry": 0.12, "isotope": "61Ni", "quadrupole_coupling_size_MHz": 3.28, "highest_NQR_line_MHz": 1.64}, "Si1": {"Vzz_1e21_V_per_m2": -4.57, "asymmetry": 0.51}, "Si2": {"Vzz_1e21_V_per_m2": -4.47, "asymmetry": 0.49}, "Si3": {"Vzz_1e21_V_per_m2": -4.5, "asymmetry": 0.51}, "Si4": {"Vzz_1e21_V_per_m2": -4.74, "asymmetry": 0.5}, "O1": {"Vzz_1e21_V_per_m2": 4.97, "asymmetry": 0.61, "isotope": "17O", "quadrupole_coupling_size_MHz": 3.07, "highest_NQR_line_MHz": 0.868}, "O2": {"Vzz_1e21_V_per_m2": 4.97, "asymmetry": 0.61, "isotope": "17O", "quadrupole_coupling_size_MHz": 3.07, "highest_NQR_line_MHz": 0.868}, "O3": {"Vzz_1e21_V_per_m2": 5.18, "asymmetry": 0.31, "isotope": "17O", "quadrupole_coupling_size_MHz": 3.2, "highest_NQR_line_MHz": 0.944}, "O4": {"Vzz_1e21_V_per_m2": 5.05, "asymmetry": 0.53, "isotope": "17O", "quadrupole_coupling_size_MHz": 3.12, "highest_NQR_line_MHz": 0.893}, "O5": {"Vzz_1e21_V_per_m2": 4.94, "asymmetry": 0.05, "isotope": "17O", "quadrupole_coupling_size_MHz": 3.06, "highest_NQR_line_MHz": 0.916}, "O6": {"Vzz_1e21_V_per_m2": 5.99, "asymmetry": 0.11, "isotope": "17O", "quadrupole_coupling_size_MHz": 3.71, "highest_NQR_line_MHz": 1.11}, "O7": {"Vzz_1e21_V_per_m2": 5.99, "asymmetry": 0.11, "isotope": "17O", "quadrupole_coupling_size_MHz": 3.7, "highest_NQR_line_MHz": 1.11}, "O8": {"Vzz_1e21_V_per_m2": 6.0, "asymmetry": 0.12, "isotope": "17O", "quadrupole_coupling_size_MHz": 3.72, "highest_NQR_line_MHz": 1.11}, "O9": {"Vzz_1e21_V_per_m2": 7.82, "asymmetry": 0.23, "isotope": "17O", "quadrupole_coupling_size_MHz": 4.84, "highest_NQR_line_MHz": 1.44}, "O10": {"Vzz_1e21_V_per_m2": 7.8, "asymmetry": 0.23, "isotope": "17O", "quadrupole_coupling_size_MHz": 4.83, "highest_NQR_line_MHz": 1.43}, "O11": {"Vzz_1e21_V_per_m2": 7.85, "asymmetry": 0.22, "isotope": "17O", "quadrupole_coupling_size_MHz": 4.86, "highest_NQR_line_MHz": 1.44}, "O12": {"Vzz_1e21_V_per_m2": 7.76, "asymmetry": 0.23, "isotope": "17O", "quadrupole_coupling_size_MHz": 4.8, "highest_NQR_line_MHz": 1.43}}}, "ground_state": {"method": "r²SCAN+U", "program": "our DFT code", "energy_above_hull_meV_per_atom": 0, "magnetic_order": "antiferromagnetic"}, "notes_on_the_results": {"notes": ["The gradient at Ni1 and Ni2 is less sure than the known error says. In our repeats of gradients over 0.3 × 10²¹ V/m² that passed our other checks, our DFT code's and VASP's sizes differed by over a quarter at 17 of 48 sites of Ni and 12 of 44 of Ir, against 4% of all others.", "Where the asymmetry is near 1, Vzz's sign and axis say little."]}, "run_times": {"this_property": ["Our DFT code, r²SCAN+U single point with electric field gradients (80 atoms, 48 k-points, spin-polarised): 3.5 min on 16 vCPUs (AMD EPYC)."]}}